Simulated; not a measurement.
{"formula": "La2Si3O9", "space_group": "C2/m", "property": "surface energy and band edges", "of": {"face": "(1 0 0)", "termination": "O, with LaO at 0.39 Å beneath it as cut"}, "method": {"name": "r²SCAN on a slab, with HSE06 for the band edges that are marked so", "program": "dft", "known_error": "In our tests on ten faces, ionisation energies were on average 0.4 eV off in HSE06 and 0.8 in r²SCAN, and up to 1.1 and 1.7 too low (MgO), and seven faces' affinities 0.3 and 0.4 eV off on average, and up to 0.9 and 1.2; the surface energy is untested."}, "notes": ["The band edges are the crystal's own, and leave out the face's states in the gap.", "The slab is bare and stoichiometric. A learned potential (PET-OMat) chose its cut and starting positions, from which r²SCAN relaxed it, with its middle held. A reconstruction may have been missed.", "The remaining notes are on the crystal's structure and ground state.", "The gap in r²SCAN is typically 20 to 30% too narrow, by our tests."], "caution": "The crystal's structure or ground state is in some doubt; see the notes after the results.", "structure": {"cell": {"a": 16.621, "b": 5.489, "c": 7.393, "beta": 111.34}, "sites": [["La", "4i", 0.1135, 0, 0.7141], ["La", "4i", 0.2102, 0, 0.3296], ["Si", "4g", 0, 0.2367, 0], ["Si", "4i", 0.3314, 0, 0.9566], ["Si", "4i", 0.4316, 0, 0.5732], ["O", "4h", 0, 0.2976, 0.5], ["O", "4i", 0.0222, 0, 0.1703], ["O", "4i", 0.2635, 0, 0.7375], ["O", "4i", 0.2877, 0, 0.1155], ["O", "4i", 0.4761, 0, 0.8238], ["O", "8j", 0.1083, 0.2541, 0.0134], ["O", "8j", 0.1436, 0.2792, 0.4876]], "relaxed_in": "r²SCAN", "starting_structure": "a calculated one from the Materials Project", "slab": {"atoms": 84, "thickness_A": 23.2, "surface_cell": {"a": 5.49, "b": 7.39, "gamma": 90.0}}}, "values": {"surface_energy_J_per_m2": 1.36, "ionisation_energy_eV": 6.4, "electron_affinity_eV": 1.27, "ionisation_energy_hse06_eV": 7.12, "electron_affinity_hse06_eV": 0.73, "gap_at_face_eV": 4.42, "filled_surface_states_above_valence_top_eV": 0.32, "empty_surface_states_below_conduction_bottom_eV": 0.39, "tensile_surface_stress_averaged_over_directions_N_per_m": 1.5, "outer_atoms_move_out_from_slab_middle_A": {"O": 0.13}}, "ground_state": {"method": "r²SCAN", "program": "dft", "energy_above_hull_meV_per_atom": 72, "magnetic_order": "none"}, "notes_on_the_results": {"notes": ["The cut breaks 24.6 La–O (2.38 to 2.82 Å) bonds per nm², besides 4.9 La–O (3.31 Å) contacts, for the two new faces together.", "The remaining notes are on the crystal's structure and ground state.", "The crystal's relaxation began in space group P-1 with 28 atoms in the primitive cell, and ended within 0.03 Å of the higher symmetry of space group C2/m.", "Another structure of this formula, one from the Materials Project in space group P6_3/m, lies 29 meV per atom below the crystal."]}, "run_times": {"this_property": ["The learned potential PET-OMat, first guess at the structure, which DFT may not use (28 atoms): 23 s on 4 vCPUs (AMD EPYC).", "The learned potential PET-OMat, screening and relaxations of candidate slabs, 3 runs (at most 128 atoms): from 2.7 min (1 face) to 20 min (15 faces) on 16 vCPUs (AMD EPYC), summing to 27 min.", "r²SCAN relaxation in a fixed cell, 6 runs (cell with vacuum): from 14 s (56 atoms, 9 k-points, 7 steps) to 67 s (168 atoms, 4 k-points, 9 steps) on 16 vCPUs (AMD EPYC), summing to 3.6 min.", "r²SCAN single point, 12 runs: from 5 s (28 atoms, 48 k-points) to 86 s (168 atoms, 8 k-points, cell with vacuum) on 16 vCPUs, summing to 6.6 min.", "r²SCAN single point with band energies, 4 runs: from 4 s (28 atoms, 36 k-points, bands at 1 k-point) to 5.2 min (168 atoms, 8 k-points, bands at 22 k-points, cell with vacuum) on 16 vCPUs, summing to 10 min.", "r²SCAN single point with band energies (28 atoms, 16 k-points, bands at 1 k-point): 5 s on 4 vCPUs (AMD EPYC).", "HSE06 single point, 4 runs: from 10 s (28 atoms, 16 k-points) to 79 s (112 atoms, 3 k-points, cell with vacuum) on 16 vCPUs (AMD EPYC), summing to 2.8 min.", "Together these used 13 vCPU-hours.", "These runs were for 3 cuts of its faces together."]}}